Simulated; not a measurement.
{"formula": "Zr2NbS6", "space_group": "C2/m", "property": "electric field gradients and quadrupole couplings", "method": {"name": "r²SCAN+rVV10", "program": "dft", "known_error": "In our tests on 74 crystals, none a known magnet or with a U, 83 quadrupole couplings lay typically 10% from the measured ones, but small ones can be far off, and in four salts with nearly degenerate d orbitals Fe's Mössbauer splittings were mostly 1.6 to 3 times too large."}, "notes": ["The gradients are for atoms at rest. Vzz is the tensor's principal value of largest size. A coupling is the size of eQVzz/h, for the isotope's tabulated quadrupole moment Q (Stone, IAEA, INDC(NDS)-0833, 2021). A site's number counts its element's sites in the structure's order.", "The gradients are those of the magnetic state, whose order, uneven filling of the orbitals or slight distortion can give a site a gradient or an asymmetry that the structure's symmetry forbids. Where it makes a site's atoms differ, the largest is given. An NQR line leaves out the hyperfine field of that order, which would split it."], "caution": "Some of these results are doubtful; see the notes after them.", "values": {"sites": {"Zr": {"Vzz_1e21_V_per_m2": -2.45, "asymmetry": 0.64, "isotope": "91Zr", "quadrupole_coupling_size_MHz": 10.4, "highest_NQR_line_MHz": 2.93}, "Nb": {"Vzz_1e21_V_per_m2": -5.75, "asymmetry": 0.9, "Vzz_axis": "at 55° to its shortest bond (to S)", "isotope": "93Nb", "quadrupole_coupling_size_MHz": 44.5, "highest_NQR_line_MHz": 6.9}, "S1": {"Vzz_1e21_V_per_m2": 1.04, "asymmetry": 0.98, "isotope": "33S", "quadrupole_coupling_size_MHz": 1.74, "highest_NQR_line_MHz": 1.0}, "S2": {"Vzz_1e21_V_per_m2": -0.69, "asymmetry": 0.7, "isotope": "33S", "quadrupole_coupling_size_MHz": 1.16, "highest_NQR_line_MHz": 0.624}, "S3": {"Vzz_1e21_V_per_m2": 1.46, "asymmetry": 0.36, "isotope": "33S", "quadrupole_coupling_size_MHz": 2.45, "highest_NQR_line_MHz": 1.25}}}, "structure": {"cell": {"a": 13.313, "b": 3.559, "c": 8.521, "beta": 105.58}, "sites": [["Zr", "4i", 0.3342, 0, 0.6708], ["Nb", "2a", 0, 0, 0], ["S", "4i", 0.0232, 0, 0.2985], ["S", "4i", 0.3064, 0, 0.36], ["S", "4i", 0.3652, 0, 0.9804]], "relaxed_in": "r²SCAN+rVV10", "starting_structure": "a calculated one from the Alexandria database"}, "ground_state": {"method": "r²SCAN+rVV10", "program": "dft", "energy_above_hull_meV_per_atom": 53, "magnetic_order": "antiferromagnetic", "kind_of_order_is_decided_in_this_method": false}, "notes_on_the_results": {"notes": ["At Nb, a coarser mesh of k-points changes the gradient by 6%.", "By Löwdin's projections, Nb's d orbitals hold 3.84 electrons, and dxy + dx²−y² − (dxz + dyz)/2 − dz² is −0.12, with z along the axis of Vzz. These counts move charge from anions to cations, so they compare only between sites with like neighbours, and to about 0.03 electron. A positive imbalance makes Vzz more positive, but uneven p orbitals, which aren't counted, often outweigh it.", "At Zr, S1, S2 and S3, a coarser mesh of k-points may change the gradient by up to a quarter, or by 0.04 × 10²¹ V/m² where it is small.", "Where the asymmetry is near 1, Vzz's sign and axis say little.", "The remaining notes are on the crystal's structure and ground state.", "The magnetic order is undecided, since the lowest states are too close to rank with confidence. Only some starts reach its moments, and DFT often gives such a metal moments that the real one lacks, so this one's may not be real."]}, "run_times": {"this_property": ["r²SCAN+rVV10 single point with electric field gradients, 2 runs (18 atoms, spin-polarised): 47 s (210 k-points) and 88 s (480 k-points) on 16 vCPUs (AMD EPYC).", "r²SCAN+rVV10 single point (18 atoms, 240 k-points, spin-polarised): 90 s on 16 vCPUs (AMD EPYC).", "Together these used 60 vCPU-minutes."]}}